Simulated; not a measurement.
{"material": "amorphous In₅₀Si₃₀Zn₂₀ oxide", "nominal_atomic_percent": {"In": 19.61, "O": 60.78, "Si": 11.76, "Zn": 7.84}, "how_its_cells_were_made": "The learned potential PET-MAD-S 1.6 cooled 6 melts of about 102 atoms (starting temperature 3400 to 3900 K) at 74 to 86 K/ps, with its pressure corrected to DFT's, to 45% of their starting temperature, and then to 300 K in a few ps. VASP, in r²SCAN+rVV10 without spin, then relaxed each glass's atoms and volume at 0 K. Springs kept the hot anions from pairing. So fast a quench leaves more disorder than a real glass has, and the composition may really crystallise or unmix.", "cells": 6, "density": {"method": "The volume that VASP's r²SCAN+rVV10 gave after the learned potential's quench.", "known_error": "It was 4% from the measured density (root mean square) in 45 oxide glasses and dense films.", "g_per_cm3": 5.26}, "thermal_conductivity": {"method": "Calculated by the harmonic theory of Allen and Feldman, in r²SCAN+rVV10 without spin, by our plane-wave PAW DFT code. That relaxed each cell's atoms again at its volume, to 0.003 eV/Å, and found its force constants by perturbation theory, at 500 eV and Γ. They were interpolated to 4×4×4 wavevectors, with the long-ranged forces of the Born charges. A mode's diffusivity sums its couplings to the others by the heat flux, and we gave that sum's delta function a Gaussian's standard deviation of 1.1 meV, which is four spacings of the lower half of the modes. The modes have Bose–Einstein statistics, and the structure is frozen at every temperature. Anharmonicity, the long free paths of sound waves, any electrons' heat and a film's interfaces are left out.", "known_error": "It usually reads low, and it failed its check on films. For about 55 bulk oxide glasses at room temperature, it gave a median 0.8 of the measured value, and 0.65 to 1.1 for eight in ten. About a quarter of those were measured as diffusivities, which we multiplied by our own heat capacities. For 19 oxide and nitride films the median was 0.8 too, but that range was 0.5 to 1.6, and it predicted the changes between one laboratory's films no better than assuming none. In–Zn and In–Ga–Zn oxides read 0.45 to 0.75, and no oxide of Hf or Zr could be checked. Other temperatures are nearly unchecked, and the cold values can be much lower still, as Si₃N₄'s was at 100 K.", "numerical_tests": "In tests on three to fourteen oxide cells each, other k-points, a higher cutoff or HSE06 moved the value at 300 K by under 2%. Twice the atoms moved Al₂O₃'s by 2%, and SiO₂'s by −1 ± 8%. VASP's force constants, with our own sum, agreed within 3% in two cells.", "cautions": ["Some of these results are doubtful; see the notes after them."], "at_300_k_w_per_m_k": 0.643, "its_standard_error_over_the_cells": 0.007, "by_cell_at_300_k_w_per_m_k": {"1": 0.642, "2": 0.636, "3": 0.676, "4": 0.627, "5": 0.633, "6": 0.643}, "thermal_diffusivity_at_300_k_mm2_per_s": 0.276, "by_temperature_w_per_m_k": {"100 K": 0.387, "150 K": 0.493, "200 K": 0.562, "250 K": 0.609, "300 K": 0.643, "400 K": 0.685, "500 K": 0.71, "600 K": 0.726}, "notes_on_the_results": {"cautions": ["In cells 1 and 6, some interpolated modes away from Γ are imaginary, and are left out."]}}, "minimum_thermal_conductivity": {"method": "Cahill and Pohl's formula, for comparison, with the speeds of sound from Voigt's averages of VASP's r²SCAN+rVV10 elastic constants. For those a learned potential proposed how the ions follow a strain.", "known_error": "For about 75 oxides and nitrides, the value at 300 K was a median 1.0 times the measured one, and 0.7 to 1.6 for eight in ten. Such cells' Young's moduli average about a fifth under the measured ones, so the speeds are probably a tenth low.", "longitudinal_and_transverse_speeds_km_per_s": [5.1, 2.61], "at_300_k_w_per_m_k": 0.93, "at_high_temperature_w_per_m_k": 1.0}, "thermodynamics": {"method": "Our harmonic sums over the same r²SCAN+rVV10 modes of our DFT code, at constant volume.", "known_error": "They weren't checked against measurements. They leave out anharmonicity, expansion, the glass transition and the configurational entropy.", "heat_capacity_j_per_g_k": {"100 K": 0.197, "150 K": 0.284, "200 K": 0.352, "250 K": 0.404, "300 K": 0.443, "400 K": 0.498, "500 K": 0.532, "600 K": 0.553}, "vibrational_entropy_at_300_k_j_per_k_and_mole_of_atoms": 19.9, "zero_point_energy_mev_per_atom": 74.9}, "vibrations": {"method": "Our sums over the same harmonic r²SCAN+rVV10 modes and Allen–Feldman diffusivities of our DFT code, with the cells pooled. A participation ratio is 1 where all atoms share a mode's energy equally.", "known_error": "They weren't checked against measurements. In four cells of various glasses, VASP's wavenumbers agreed within about 5 cm⁻¹ (root mean square). So small a cell describes the lowest band poorly, and overstates a localised mode's participation ratio.", "columns": ["per cent of the modes", "their mean diffusivity in mm²/s", "per cent of the conductivity at 300 K", "their mean participation ratio at Γ", "per cent of the infrared intensity at Γ, by the Born charges of every cell"], "by_wavenumber_per_cm": {"0 to 100": [10.5, 0.511, 26.8, 0.24, 1.3], "100 to 200": [19.8, 0.37, 35.3, 0.34, 5.9], "200 to 300": [14.8, 0.236, 15.7, 0.36, 9.2], "300 to 400": [11.2, 0.164, 7.4, 0.27, 8.2], "400 to 500": [11.3, 0.168, 6.5, 0.26, 13.3], "500 to 600": [11.6, 0.167, 5.7, 0.24, 13.5], "600 to 700": [5.1, 0.076, 1.0, 0.08, 5.3], "700 to 800": [1.7, 0.024, 0.1, 0.05, 2.1], "800 to 900": [4.8, 0.07, 0.5, 0.08, 13.0], "900 to 1000": [6.0, 0.132, 0.9, 0.12, 17.8], "1000 to 1100": [2.7, 0.114, 0.3, 0.06, 9.1], "1100 to 1200": [0.4, 0.049, 0.0, 0.03, 1.2]}}, "dielectric_response": {"method": "Perturbation theory in r²SCAN+rVV10 by our DFT code, on a shifted 2×2×2 mesh, with the ions' part from the harmonic modes at Γ. One soft mode can dominate that part in a cell, so these are medians over every cell.", "known_error": "These weren't themselves checked against measurements. In 356 oxide cells both constants were a median 2% above those of a method in VASP, whose static constant erred by about 25% against measured oxides. That one was 1.6 to 1.8 times too high for five of nine films with much La or Zr, and only 0.4 to 0.6 of the four highest measured constants, those of Nb₂O₅, SrTa₂O₆, LaLuO₃ and a bismuth borate.", "electronic_dielectric_constant": 3.53, "static_dielectric_constant": 12.3, "mean_born_charges_e": {"In": 3.21, "O": -1.93, "Si": 3.22, "Zn": 2.11}}, "run_times": ["r²SCAN+rVV10 relaxation, perturbation theory with a field and Allen–Feldman sums in our DFT code, 6 runs (102 atoms): 432 to 645 s each on 16 vCPUs (AMD EPYC)."]}